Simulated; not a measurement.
{"formula": "Sr3Ni4Zn2", "space_group": "C2/m", "property": "relaxed structure and formation energy", "method": {"name": "r²SCAN", "program": "dft", "known_error": "On alloys and other crystals with few anions or none in our tests, it missed measured formation enthalpies by 0.05 eV per atom and volumes by 1.5% on average. Its competing phases and elements may have used any of our builds. Put on one zero, their energies agreed within 0.13 meV per atom in nine of ten, but about one magnetic run in fifty ended in another state."}, "notes": ["A learned potential took the relaxation's first steps, and DFT finished it. No distortion of lower symmetry was looked for, except any that an order of spins or orbitals brings, so the crystal may be unstable against one.", "The hull is built from a list of measured and predicted phases of these elements, in the same method. Most of those were relaxed by a learned potential and then loosely by DFT, which in a few left the potential's cell as it was.", "In our tests the cohesive energies of 22 transition metals missed by 0.4 eV per atom on average, and a compound carries its elements' errors in proportion.", "The states at the Fermi level are averaged over about 0.1 eV.", "A label such as Sr1 counts that element's sites, in the structure's order.", "The formation energy is relative to fcc Sr (ferromagnetic in r²SCAN, unlike the real metal; the moments lower that metal by about 8 meV per Sr atom), ferromagnetic fcc Ni and hcp Zn.", "Our list of phases has no other structure of this formula, so none was compared."], "values": {"formation_energy_eV_per_atom": -0.118, "energy_above_hull_meV_per_atom": 33, "cohesive_energy_eV_per_atom": 3.11, "band_gap_eV": 0.0, "states_at_fermi_level_per_eV_per_atom": 0.51, "unenhanced_sommerfeld_coefficient_mJ_per_K2_per_mol_of_atoms": 1.2, "density_g_per_cm3": 5.65, "volume_Å3_per_atom": 20.52, "magnetic_order": "none", "dimensions_of_bonding": 3, "is_polar": false, "nearest_neighbours_Å": {"Ni–Zn": 2.42, "Sr–Ni": 2.89}, "neighbours": {"Sr1": "8 Ni (2 at 2.89, 2 at 3.32 and 4 at 3.39 Å, the nearest two 180° apart), 6 Zn (2 at 3.54 and 4 at 3.59 Å) and 4 Sr at 3.79 Å", "Sr2": "6 Ni (2 at 3.10, 1 at 3.13 and 3 at 3.14 Å), 4 Zn (1 at 3.21, 1 at 3.30 and 2 at 3.51 Å) and 5 Sr (1 at 3.64, 2 at 3.68 and 2 at 3.79 Å)", "Ni1": "2 Zn at 2.47 Å, 2 Ni at 2.48 and 2.81 Å and 6 Sr at 3.10 to 3.32 Å", "Ni2": "3 Zn (2 at 2.42 and 1 at 2.44 Å), 3 Ni (1 at 2.48 and 2 at 2.51 Å) and 4 Sr (1 at 2.89, 1 at 3.14 and 2 at 3.39 Å)", "Zn": "5 Ni (2 at 2.42, 1 at 2.44 and 2 at 2.47 Å) and 7 Sr at 3.21 to 3.59 Å [icosahedron]"}, "lowest_mixture_of_other_formulas": [{"formula": "SrNi2Zn", "space_group": "R-3m", "share_of_atoms": 0.889, "formation_energy_eV_per_atom": -0.17, "structure_is_from": "OQMD"}, {"formula": "Sr", "share_of_atoms": 0.111}], "energy_above_that_mixture_meV_per_atom": 33}, "structure": {"cell": {"a": 10.774, "b": 4.201, "c": 8.376, "beta": 103}, "sites": [["Sr", "2a", 0, 0, 0], ["Sr", "4i", 0.3783, 0, 0.6197], ["Ni", "4i", 0.0932, 0, 0.6477], ["Ni", "4i", 0.2467, 0, 0.9176], ["Zn", "4i", 0.3225, 0, 0.2152]], "relaxed_in": "r²SCAN", "before_relaxation": {"source": "a calculated one from the Alexandria database", "space_group": "C2/m", "cell": {"a": 10.854, "b": 4.243, "c": 8.455, "beta": 103.46}, "sites": [["Sr", "2a", 0, 0, 0], ["Sr", "4i", 0.3771, 0, 0.6209], ["Ni", "4i", 0.0888, 0, 0.6404], ["Ni", "4i", 0.2489, 0, 0.9171], ["Zn", "4i", 0.322, 0, 0.2178]]}}, "notes_on_the_results": {"notes": ["The relaxed crystal is itself among the listed phases, one from Alexandria.", "No lower state came from starting with parallel or opposed spins."]}, "run_times": {"relaxation_and_ground_state": ["The learned potential PET-OMat, first guess at the structure, which DFT may not use (9 atoms): 9 s on 4 vCPUs (AMD EPYC).", "r²SCAN single point, 4 runs (9 atoms): from 12 s to 13 s (both of those: 240 k-points, light settings) on 4 vCPUs (AMD EPYC), summing to 51 s.", "r²SCAN single point, 9 runs: from 7 s (9 atoms, 200 k-points, spin-polarised, light settings) to 20 s (18 atoms, 120 k-points, spin-polarised, light settings) on 16 vCPUs, summing to 1.9 min.", "r²SCAN relaxation (9 atoms, 225 k-points, 6 steps): 16 s on 16 vCPUs (AMD EPYC).", "r²SCAN single point with band energies (9 atoms, 240 k-points, bands at 353 k-points): 19 s on 16 vCPUs (AMD EPYC).", "Together these used 43 vCPU-minutes."]}}